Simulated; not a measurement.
{"series": "Core levels after a step on α-cristobalite SiO₂(101) with 4.9 single silanols per nm²: Ru(EtCp)(dmpd) binds at O–H and loses L as HL", "what_changes": "which ligand L reacts", "about": "These values are gathered from the members' own records, and the series may have further members that aren't given here. A pair of members is compared in the methods that have both. The methods disagree on it if two put it in opposite orders, each by more than any stated margin, and it's otherwise too close to tell if one is within that margin. Signs are counted likewise. A percentage is null where the mean size is within the margin. Agreement between methods doesn't show that they're right.", "quantities": [{"quantity": "Ru 3d5/2 binding energy from the clean face's vacuum level, in eV", "methods_and_checks": ["Plane-wave PAW DFT in VASP 6.6.1, as the difference of total energies with and without a core hole, corrected on a surface for the hole's periodic images. Each functional takes the same structure, which r²SCAN+rVV10 in our DFT code relaxed, mostly from a learned potential's proposal. Each element's binding energies are tied to one measured line, so the functionals' agreement on their size shows little, and it's their changes between members that test them. The runs have a frozen core, and on our test molecules r²SCAN's 2p shifts of Al, Si, P and S were on average 6 to 7% larger than all-electron PySCF's, by up to 0.6 eV, and some metals' were off by as large a share or more. A small shift whose initial- and final-state parts nearly cancel can be off by a larger one. A member with unlike atoms of an element gives the sort that its note names. Unless the quantity names an element, that atom can be of another element from one member to the next, as the one that binds comes first. Outside metals each face has its own zero, its vacuum level, so a change of binding energy between faces includes that of their potentials, and spectra wouldn't show it as it stands. Members can differ in their site and coverage, and their own records have the known errors."], "members": [{"member": "EtCp", "note": "3d5/2 of Ru in C7H11Ru, bonded to 5 C, and to 2 O of the surface; its sort is unchecked against measurements", "r²SCAN": 286.54, "HSE06": 286.62, "PBEsol": 286.35}, {"member": "dmpd", "note": "3d5/2 of Ru in C7H9Ru, bonded to 5 C, and to 2 O of the surface; its sort is unchecked against measurements", "r²SCAN": 286.21, "HSE06": 286.27, "PBEsol": 286.06}], "agreement": {"margin": 0.1, "all methods": {"on_each_member's_sign": {"agree": 2, "disagree": 0}, "on_each_pair's_order": {"agree": 1, "disagree": 0}}, "HSE06 against r²SCAN": {"on_each_member's_sign": {"agree": 2, "disagree": 0}, "on_each_pair's_order": {"agree": 1, "disagree": 0}, "mean_difference": 0.07, "mean_absolute_difference_as_percent_of_the_mean_size": 0.0, "mean_absolute_difference_in_changes_between_members_as_percent_of_their_mean_size": 6.1}, "PBEsol against r²SCAN": {"on_each_member's_sign": {"agree": 2, "disagree": 0}, "on_each_pair's_order": {"agree": 1, "disagree": 0}, "mean_difference": -0.17, "mean_absolute_difference_as_percent_of_the_mean_size": 0.1, "mean_absolute_difference_in_changes_between_members_as_percent_of_their_mean_size": 12.1}}}, {"quantity": "C 1s binding energy from the clean face's vacuum level, in eV", "methods_and_checks": ["Plane-wave PAW DFT in VASP 6.6.1, as the difference of total energies with and without a core hole, corrected on a surface for the hole's periodic images. Each functional takes the same structure, which r²SCAN+rVV10 in our DFT code relaxed, mostly from a learned potential's proposal. Each element's binding energies are tied to one measured line, so the functionals' agreement on their size shows little, and it's their changes between members that test them. The runs have a frozen core, and on our test molecules r²SCAN's 2p shifts of Al, Si, P and S were on average 6 to 7% larger than all-electron PySCF's, by up to 0.6 eV, and some metals' were off by as large a share or more. A small shift whose initial- and final-state parts nearly cancel can be off by a larger one. A member with unlike atoms of an element gives the sort that its note names. Unless the quantity names an element, that atom can be of another element from one member to the next, as the one that binds comes first. Outside metals each face has its own zero, its vacuum level, so a change of binding energy between faces includes that of their potentials, and spectra wouldn't show it as it stands. Members can differ in their site and coverage, and their own records have the known errors."], "members": [{"member": "EtCp", "note": "1s of C in C7H11Ru, bonded to 2 H, C and Ru; its sort is unchecked against measurements", "r²SCAN": 289.68, "HSE06": 289.76, "PBEsol": 289.78}, {"member": "dmpd", "note": "1s of C in C7H9Ru, bonded to H, 2 C and Ru; its sort is unchecked against measurements", "r²SCAN": 290.35, "HSE06": 290.47, "PBEsol": 290.43}], "agreement": {"margin": 0.1, "all methods": {"on_each_member's_sign": {"agree": 2, "disagree": 0}, "on_each_pair's_order": {"agree": 1, "disagree": 0}}, "HSE06 against r²SCAN": {"on_each_member's_sign": {"agree": 2, "disagree": 0}, "on_each_pair's_order": {"agree": 1, "disagree": 0}, "mean_difference": 0.1, "mean_absolute_difference_as_percent_of_the_mean_size": 0.0, "mean_absolute_difference_in_changes_between_members_as_percent_of_their_mean_size": 6.0}, "PBEsol against r²SCAN": {"on_each_member's_sign": {"agree": 2, "disagree": 0}, "on_each_pair's_order": {"agree": 1, "disagree": 0}, "mean_difference": 0.09, "mean_absolute_difference_as_percent_of_the_mean_size": 0.0, "mean_absolute_difference_in_changes_between_members_as_percent_of_their_mean_size": 3.0}}}, {"quantity": "shift from the substrate's own line, of a surface atom that the species has changed, in eV", "methods_and_checks": ["Plane-wave PAW DFT in VASP 6.6.1, as the difference of total energies with and without a core hole, corrected on a surface for the hole's periodic images. Each functional takes the same structure, which r²SCAN+rVV10 in our DFT code relaxed, mostly from a learned potential's proposal. Each element's binding energies are tied to one measured line, so the functionals' agreement on their size shows little, and it's their changes between members that test them. The runs have a frozen core, and on our test molecules r²SCAN's 2p shifts of Al, Si, P and S were on average 6 to 7% larger than all-electron PySCF's, by up to 0.6 eV, and some metals' were off by as large a share or more. A small shift whose initial- and final-state parts nearly cancel can be off by a larger one. A member with unlike atoms of an element gives the sort that its note names. Unless the quantity names an element, that atom can be of another element from one member to the next, as the one that binds comes first. Outside metals each face has its own zero, its vacuum level, so a change of binding energy between faces includes that of their potentials, and spectra wouldn't show it as it stands. Members can differ in their site and coverage, and their own records have the known errors."], "members": [{"member": "EtCp", "note": "1s of surface O bonded to Si, and to Ru of the species; its sort is unchecked against measurements", "r²SCAN": -2.26, "HSE06": -2.3, "PBEsol": -2.08}, {"member": "dmpd", "note": "1s of surface O bonded to Si, and to Ru of the species; its sort is unchecked against measurements", "r²SCAN": -2.17, "HSE06": -2.2, "PBEsol": -1.97}], "agreement": {"margin": 0.1, "all methods": {"on_each_member's_sign": {"agree": 2, "disagree": 0}, "on_each_pair's_order": {"agree": 0, "disagree": 0, "too_close_to_tell": 1}}, "HSE06 against r²SCAN": {"on_each_member's_sign": {"agree": 2, "disagree": 0}, "on_each_pair's_order": {"agree": 0, "disagree": 0, "too_close_to_tell": 1}, "mean_difference": -0.035, "mean_absolute_difference_as_percent_of_the_mean_size": 1.6, "mean_absolute_difference_in_changes_between_members_as_percent_of_their_mean_size": null}, "PBEsol against r²SCAN": {"on_each_member's_sign": {"agree": 2, "disagree": 0}, "on_each_pair's_order": {"agree": 0, "disagree": 0, "too_close_to_tell": 1}, "mean_difference": 0.19, "mean_absolute_difference_as_percent_of_the_mean_size": 8.6, "mean_absolute_difference_in_changes_between_members_as_percent_of_their_mean_size": null}}}]}